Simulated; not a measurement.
{"formula": "MnSO3·3H2O", "space_group": "P2_1/c", "property": "electric field gradients and quadrupole couplings", "method": {"name": "r²SCAN+U+rVV10 (U = 1.7 eV on Mn)", "program": "dft", "known_error": "In our tests on 74 crystals, none a known magnet or with a U, 83 quadrupole couplings lay typically 10% from the measured ones, but small ones can be far off, and in four salts with nearly degenerate d orbitals Fe's Mössbauer splittings were mostly 1.6 to 3 times too large."}, "notes": ["The gradients are for atoms at rest. Vzz is the tensor's principal value of largest size. A coupling is the size of eQVzz/h, for the isotope's tabulated quadrupole moment Q (Stone, IAEA, INDC(NDS)-0833, 2021). A site's number counts its element's sites in the structure's order.", "The gradients are those of the magnetic state, whose order, uneven filling of the orbitals or slight distortion can give a site a gradient or an asymmetry that the structure's symmetry forbids. Where it makes a site's atoms differ, the largest is given. An NQR line leaves out the hyperfine field of that order, which would split it.", "Our tests had no ²H. Where water or a CH₃, NH₃ or NH₄ group turns, a measured coupling is an average, and can be far smaller.", "The remaining notes are on the crystal's structure and ground state.", "In our tests on oxides of divalent Mn or Ni, the gap in r²SCAN with a U was mostly too narrow, by up to 1.8 eV.", "r²SCAN+U+rVV10 can choose the wrong magnetic order, or give one to a crystal that really has none."], "caution": "Some of these results are doubtful; see the notes after them.", "values": {"sites": {"Mn": {"Vzz_1e21_V_per_m2": -2.33, "asymmetry": 0.47, "Vzz_axis": "towards a neighbouring O", "isotope": "55Mn", "quadrupole_coupling_size_MHz": 18.6, "highest_NQR_line_MHz": 5.36}, "H1": {"Vzz_1e21_V_per_m2": 3.33, "asymmetry": 0.13, "isotope": "2H", "quadrupole_coupling_size_MHz": 0.23, "highest_NQR_line_MHz": 0.18}, "H2": {"Vzz_1e21_V_per_m2": 3.43, "asymmetry": 0.1, "isotope": "2H", "quadrupole_coupling_size_MHz": 0.237, "highest_NQR_line_MHz": 0.184}, "H3": {"Vzz_1e21_V_per_m2": 3.26, "asymmetry": 0.12, "isotope": "2H", "quadrupole_coupling_size_MHz": 0.225, "highest_NQR_line_MHz": 0.176}, "H4": {"Vzz_1e21_V_per_m2": 3.2, "asymmetry": 0.1, "isotope": "2H", "quadrupole_coupling_size_MHz": 0.221, "highest_NQR_line_MHz": 0.171}, "H5": {"Vzz_1e21_V_per_m2": 3.35, "asymmetry": 0.13, "isotope": "2H", "quadrupole_coupling_size_MHz": 0.232, "highest_NQR_line_MHz": 0.181}, "H6": {"Vzz_1e21_V_per_m2": 3.09, "asymmetry": 0.12, "isotope": "2H", "quadrupole_coupling_size_MHz": 0.214, "highest_NQR_line_MHz": 0.167}, "S": {"Vzz_1e21_V_per_m2": -20.8, "asymmetry": 0.04, "isotope": "33S", "quadrupole_coupling_size_MHz": 34.9, "highest_NQR_line_MHz": 17.5}, "O1": {"Vzz_1e21_V_per_m2": 12.8, "asymmetry": 0.18, "isotope": "17O", "quadrupole_coupling_size_MHz": 7.91, "highest_NQR_line_MHz": 2.36}, "O2": {"Vzz_1e21_V_per_m2": 12.1, "asymmetry": 0.17, "isotope": "17O", "quadrupole_coupling_size_MHz": 7.51, "highest_NQR_line_MHz": 2.24}, "O3": {"Vzz_1e21_V_per_m2": 12.7, "asymmetry": 0.19, "isotope": "17O", "quadrupole_coupling_size_MHz": 7.88, "highest_NQR_line_MHz": 2.35}, "O4": {"Vzz_1e21_V_per_m2": -13.9, "asymmetry": 0.66, "isotope": "17O", "quadrupole_coupling_size_MHz": 8.63, "highest_NQR_line_MHz": 2.41}, "O5": {"Vzz_1e21_V_per_m2": -12.0, "asymmetry": 0.86, "isotope": "17O", "quadrupole_coupling_size_MHz": 7.43, "highest_NQR_line_MHz": 2.01}, "O6": {"Vzz_1e21_V_per_m2": -12.1, "asymmetry": 0.78, "isotope": "17O", "quadrupole_coupling_size_MHz": 7.5, "highest_NQR_line_MHz": 2.06}}}, "structure": {"cell": {"a": 6.638, "b": 8.74, "c": 10.384, "beta": 123.69}, "sites": [["Mn", "4e", 0.2168, 0.2402, 0.1415], ["H", "4e", 0.2202, 0.5224, 0.4784], ["H", "4e", 0.3083, 0.6852, 0.7685], ["H", "4e", 0.3199, 0.6751, 0.1006], ["H", "4e", 0.4739, 0.5419, 0.8532], ["H", "4e", 0.4836, 0.0049, 0.131], ["H", "4e", 0.471, 0.6757, 0.0242], ["S", "4e", 0.0003, 0.5701, 0.1736], ["O", "4e", 0.0437, 0.6399, 0.3228], ["O", "4e", 0.0575, 0.7044, 0.1], ["O", "4e", 0.2134, 0.0398, 0.7321], ["O", "4e", 0.3125, 0.0343, 0.0763], ["O", "4e", 0.4669, 0.6542, 0.8585], ["O", "4e", 0.4832, 0.6601, 0.1226]], "relaxed_in": "r²SCAN+U+rVV10 (U = 1.7 eV on Mn)", "starting_structure": "a calculated one from the Materials Project"}, "ground_state": {"method": "r²SCAN+U+rVV10", "program": "dft", "energy_above_hull_meV_per_atom": 28, "magnetic_order": "antiferromagnetic"}, "notes_on_the_results": {"notes": ["By Löwdin's projections, Mn's d orbitals hold 5.19 electrons, and dxy + dx²−y² − (dxz + dyz)/2 − dz² is −0.02, with z along the axis of Vzz. These counts move charge from anions to cations, so they compare only between sites with like neighbours, and to about 0.03 electron. A positive imbalance makes Vzz more positive, but uneven p orbitals, which aren't counted, often outweigh it.", "Where the asymmetry is near 1, Vzz's sign and axis say little."]}, "run_times": {"this_property": ["r²SCAN+U+rVV10 single point with electric field gradients (56 atoms, 90 k-points, spin-polarised): 2.4 min on 16 vCPUs (AMD EPYC).", "r²SCAN+U+rVV10 single point (56 atoms, 90 k-points, spin-polarised): 1.9 min on 16 vCPUs (AMD EPYC).", "Together these used 68 vCPU-minutes."]}}